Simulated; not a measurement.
{"material": "amorphous Hf₅₉Al₄₁ oxynitride with 49% N", "nominal_atomic_percent": {"Al": 16.79, "Hf": 24.16, "N": 28.93, "O": 30.11}, "how_its_cells_were_made": "The learned potential PET-MAD-S 1.6 cooled 6 melts of about 100 atoms (starting temperature 4100 to 4500 K) at 91 to 99 K/ps, with its pressure corrected to DFT's, to 45% of their starting temperature, and then to 300 K in a few ps. VASP, in r²SCAN+rVV10 without spin, then relaxed each glass's atoms and volume at 0 K. Springs kept the hot anions from pairing. So fast a quench leaves more disorder than a real glass has, and the composition may really crystallise or unmix.", "cell": "Number 3 of 6. One cell's values scatter about the glass's.", "atoms_in_the_cell": {"Al": 16, "Hf": 24, "N": 28, "O": 30}, "structure": {"method": "A learned potential's quench, last relaxed in r²SCAN+rVV10 by our DFT code.", "cubic_cell_side_angstrom": 10.586, "positions_angstrom": {"Al": [[1.79, 6.83, 1.62], [0.25, 1.66, 2.69], [5.84, 4.61, 7.42], [3.63, 2.71, 7.67], [7.18, 0.43, 0.31], [8.52, 5.92, 6.74], [2.23, 1.73, 5.11], [7.49, 0.9, 7.54], [7.33, 7.97, 1.05], [2.34, 9.76, 1.93], [3.85, 7.24, 8.21], [4.69, 6.95, 0.52], [8.26, 3.02, 6.31], [5.34, 2.61, 5.19], [0.16, 3.88, 0.77], [1.68, 8.87, 10.05]], "Hf": [[2.42, 1.87, 10.31], [7.18, 8.47, 8.79], [6.08, 5.15, 3.08], [10.04, 9.41, 2.13], [0.24, 2.67, 7.91], [3.66, 5.58, 5.48], [7.88, 10.52, 4.43], [4.83, 8.22, 3.37], [7.89, 2.64, 2.57], [2.23, 10.52, 7.59], [9.64, 0.09, 9.63], [9.4, 8.71, 6.64], [2.6, 3.62, 2.74], [8.51, 6.88, 3.4], [10.11, 4.13, 4.25], [0.72, 6.07, 6.45], [5.77, 7.92, 6.15], [8.1, 3.39, 9.91], [4.59, 10.05, 9.52], [1.98, 8.86, 4.6], [4.74, 1.07, 2.43], [4.98, 4.04, 10.5], [9.79, 6.89, 9.85], [2.18, 5.27, 9.28]], "N": [[8.72, 2.31, 8.03], [3.36, 3.46, 9.32], [3.81, 9.92, 3.02], [1.24, 8.24, 2.67], [8.56, 1.63, 0.31], [4.56, 3.72, 6.42], [1.25, 6.99, 10.4], [6.35, 3.96, 9.03], [7.02, 10.54, 9.07], [8.5, 10.47, 6.36], [2.48, 5.95, 7.39], [0.79, 3.58, 9.58], [1.17, 2.68, 3.96], [4.02, 6.07, 9.72], [2.84, 10.24, 0.24], [7.67, 7.56, 6.82], [0.76, 0.83, 8.73], [9.9, 6.09, 7.97], [2.0, 0.01, 5.58], [5.25, 8.62, 7.96], [3.83, 0.98, 8.36], [3.77, 2.62, 1.36], [0.15, 9.58, 0.27], [6.67, 7.34, 2.63], [9.32, 8.8, 8.66], [3.66, 7.75, 5.05], [2.76, 8.79, 8.55], [8.19, 4.88, 3.21]], "O": [[8.74, 2.62, 4.65], [5.46, 0.54, 0.6], [3.89, 1.95, 4.31], [9.01, 8.86, 4.12], [6.73, 3.36, 1.06], [6.19, 9.28, 4.66], [6.17, 3.24, 3.77], [10.15, 3.91, 6.3], [2.06, 2.46, 6.78], [9.27, 7.44, 1.67], [1.07, 0.1, 2.75], [6.68, 1.84, 6.18], [9.27, 0.72, 2.97], [1.44, 5.0, 1.71], [0.71, 8.06, 5.99], [9.36, 4.86, 0.08], [5.4, 5.52, 1.24], [9.86, 3.25, 2.3], [7.42, 4.58, 6.54], [1.12, 2.33, 1.23], [5.67, 6.27, 4.71], [7.99, 9.61, 1.05], [5.03, 6.19, 7.13], [3.94, 4.78, 3.59], [5.7, 8.37, 0.13], [1.58, 5.28, 4.79], [9.48, 6.13, 5.18], [6.67, 0.93, 3.03], [3.57, 7.31, 1.83], [7.75, 7.08, 10.15]]}}, "density": {"method": "The volume that VASP's r²SCAN+rVV10 gave after the learned potential's quench.", "known_error": "It was 4% from the measured density (root mean square) in 45 oxide glasses and dense films.", "g_per_cm3": 7.82}, "thermal_conductivity": {"method": "Calculated by the harmonic theory of Allen and Feldman, in r²SCAN+rVV10 without spin, by our plane-wave PAW DFT code. That relaxed the cell's atoms again at its volume, to 0.003 eV/Å, and found its force constants by perturbation theory, at 500 eV and Γ. They were interpolated to 4×4×4 wavevectors, with the long-ranged forces of the Born charges. A mode's diffusivity sums its couplings to the others by the heat flux, and we gave that sum's delta function a Gaussian's standard deviation of 1.3 meV, which is four spacings of the lower half of the modes. The modes have Bose–Einstein statistics, and the structure is frozen at every temperature. Anharmonicity, the long free paths of sound waves, any electrons' heat and a film's interfaces are left out.", "known_error": "It usually reads low, and it failed its check on films. For about 55 bulk oxide glasses at room temperature, it gave a median 0.8 of the measured value, and 0.65 to 1.1 for eight in ten. About a quarter of those were measured as diffusivities, which we multiplied by our own heat capacities. For 19 oxide and nitride films the median was 0.8 too, but that range was 0.5 to 1.6, and it predicted the changes between one laboratory's films no better than assuming none. In–Zn and In–Ga–Zn oxides read 0.45 to 0.75, and no oxide of Hf or Zr could be checked. Other temperatures are nearly unchecked, and the cold values can be much lower still, as Si₃N₄'s was at 100 K.", "at_300_k_w_per_m_k": 0.747, "along_x_y_and_z_at_300_k_w_per_m_k": [0.784, 0.71, 0.748], "by_temperature_w_per_m_k": {"100 K": 0.349, "150 K": 0.486, "200 K": 0.597, "250 K": 0.683, "300 K": 0.747, "400 K": 0.832, "500 K": 0.882, "600 K": 0.912}}, "dielectric_response": {"method": "Perturbation theory in r²SCAN+rVV10 by our DFT code, on a shifted 2×2×2 mesh, with the ions' part from the harmonic modes at Γ. One soft mode can dominate that part in a cell.", "known_error": "These weren't themselves checked against measurements. In 356 oxide cells both constants were a median 2% above those of a method in VASP, whose static constant erred by about 25% against measured oxides. That one was 1.6 to 1.8 times too high for five of nine films with much La or Zr, and only 0.4 to 0.6 of the four highest measured constants, those of Nb₂O₅, SrTa₂O₆, LaLuO₃ and a bismuth borate.", "electronic_dielectric_constant": 5.11, "static_dielectric_constant": 19.0, "mean_born_charges_e": {"Al": 2.87, "Hf": 4.58, "N": -2.92, "O": -2.47}}, "run_times": ["r²SCAN+rVV10 relaxation, perturbation theory with a field and Allen–Feldman sums in our DFT code (98 atoms): 691 s on 16 vCPUs (AMD EPYC)."]}